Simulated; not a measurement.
{"formula": "Ba2HfVS6", "space_group": "Fm-3m", "property": "magnetic moments under pressure", "method": {"name": "r²SCAN, from cells of slightly less and more volume with the shape and atoms relaxed, at 0 K", "program": "dft", "known_error": "In our tests of r²SCAN on three strongly magnetic metals, the net moment's fall with pressure was within 12% of the measured one in two of them, but three times too small in YFe₂, and in 29 crystals whose d ln m/d ln V was 1 or more, another meta-GGA found no magnetic order in half, and typically differed by a factor of two in the rest."}, "notes": ["The values leave out spin–orbit coupling.", "The remaining notes are on the crystal's structure and ground state.", "Without a U, r²SCAN can turn an insulating sulfide or selenide with moments into a metal, as r²SCAN did GaV₄S₈ in our tests, though most such metals had no gap in HSE06 either.", "r²SCAN can give a metal moments that are too large, or that the real one lacks, and can choose the wrong order."], "caution": "Some of these results are doubtful; see the notes after them.", "values": {"log_moment_slope_with_log_volume": 2.79, "hydrostatic_bulk_modulus_GPa": 77.4}, "structure": {"cell": {"a": 9.733}, "sites": [["Ba", "8c", 0.25, 0.25, 0.25], ["Hf", "4a", 0, 0, 0], ["V", "4b", 0.5, 0.5, 0.5], ["S", "24e", 0.2561, 0, 0]], "relaxed_in": "r²SCAN", "starting_structure": "a calculated one from the Alexandria database"}, "ground_state": {"method": "r²SCAN", "program": "dft", "energy_above_hull_meV_per_atom": 99, "magnetic_order": "ferromagnetic"}, "notes_on_the_results": {"notes": ["With 2% less and more volume (steps of 0.02 in ln V), and the shape and atoms relaxed, in the same magnetic order, the pressure changes by +1.62 and −1.48 GPa, which is a bulk modulus of 77.4 GPa.", "The integral of the spin density's size, which is 0.19 μB per atom, changes by −5.32% when squeezed and by +5.84% when stretched, so d ln m/d ln V is 2.79. The net moment changes by −0.005 and +0.005 μB per formula unit.", "Its elastic constants didn't settle whether the structure is mechanically stable, and these results are for it with its symmetry kept.", "The remaining notes are on the crystal's structure and ground state.", "The V ions lie on a symmetry axis and, by a rough count from the net moment, may have their d level partly filled. Uniform strains that split it led to no clearly lower state, but no run started from a Jahn–Teller distortion that alternates from ion to ion. So r²SCAN could have missed a gap that needs such a distortion, or an order of the orbitals or charges."]}, "run_times": {"this_property": ["r²SCAN relaxation in a fixed cell, 3 runs (10 atoms, 7×7×7 k-mesh, spin-polarised): from 8 s (2 steps) to 11 s (3 steps) on 16 vCPUs (Intel Xeon), summing to 29 s."]}}